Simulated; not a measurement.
{"formula": "ErTaO4", "space_group": "C2/c", "property": "dielectric response", "method": {"name": "r²SCAN perturbation theory, at 0 K", "program": "our DFT code", "known_error": "In our tests against measurements, in r²SCAN, electronic permittivities under 5, in transition metals' compounds, were typically 10% off (4 crystals), and static ones under 20 were 4% off (85, mostly measured at room temperature); in oxides with 4f in the core, three electronic ones were within 7% and four static ones under 30 were 1 to 22% off."}, "notes": ["The indices and the reflectance, at normal incidence, hold well below the gap and above the vibrations, and the polarisability is by Clausius and Mossotti's relation. A single permittivity is a mean over directions, and the single index and the reflectance follow from the mean electronic permittivity. The principal indices are listed lowest first, and the birefringence is their spread.", "Tensors have x along a and y in the plane of a and b, and a Born tensor is that of the atom at its site's listed position, with a row for each direction of the field. An element's sites are numbered in the structure's order.", "The listed frequencies are harmonic, at Γ and transverse, with each degenerate set given once. Stability away from Γ wasn't calculated.", "The values leave out spin–orbit coupling.", "The remaining notes are on the crystal's structure and ground state.", "Er is calculated as trivalent, with its 4f electrons held in the core, so their moment and levels are left out. Its PAW file is pslibrary's, regenerated with an added f projector that was set by agreement with VASP.", "The gap in r²SCAN is usually too narrow, but the 4f levels that are left out, above all Pr's and Tb's, can really lie inside a wide gap, and make the real one narrower still.", "The ground state's values with spin–orbit coupling are our DFT code's without it, plus the changes that VASP finds in r²SCAN, since our DFT code can't add it with our PAW files that hold 4f electrons in the core."], "values": {"static_permittivity": 18.6, "electronic_permittivity": 4.32, "ionic_permittivity": 14.3, "refractive_index": 2.08, "principal_refractive_indices": [2.033, 2.045, 2.153], "birefringence": 0.12, "reflectance_below_the_gap": 0.123, "electronic_polarisability_Å3_per_formula_unit": 9.0, "static_permittivity_tensor": [[24.6, 0, -6.4], [0, 13.2, 0], [-6.4, 0, 18.0]], "electronic_permittivity_tensor": [[4.46, 0, -0.24], [0, 4.18, 0], [-0.24, 0, 4.31]], "born_charges_e": [{"site": "Er", "mean": 4.16, "tensor": [[4.41, 0, 0.01], [0, 3.84, 0], [0.37, 0, 4.23]]}, {"site": "Ta", "mean": 5.53, "tensor": [[5.79, 0, -0.81], [0, 5.4, 0], [-1.23, 0, 5.4]]}, {"site": "O1", "mean": -2.42, "tensor": [[-3.19, 0.91, 0.32], [0.91, -2.52, -0.53], [0.37, -0.44, -1.55]]}, {"site": "O2", "mean": -2.42, "tensor": [[-1.91, 0.22, 0.08], [0.15, -2.1, -0.49], [0.05, -0.58, -3.26]]}], "infrared_active_frequencies_cm-1": [133, 159, 171, 173, 187, 256, 295, 346, 399, 442, 549, 555, 646, 664, 804], "permittivity_that_each_adds": [0.15, 0.35, 5.71, 1.79, 0.78, 1.69, 0.25, 0.73, 0.34, 0.54, 0.97, 0.04, 0.3, 0.58, 0.04], "other_optical_frequencies_cm-1": [107, 109, 127, 169, 178, 194, 240, 327, 338, 346, 383, 429, 456, 490, 673, 676, 714, 825], "highest_polar_longitudinal_frequency_cm-1": 835}, "structure": {"cell": {"a": 6.944, "b": 10.861, "c": 5.038, "beta": 130.93}, "sites": [["Er", "4e", 0, 0.1311, 0.25], ["Ta", "4e", 0, 0.603, 0.25], ["O", "8f", 0.1598, 0.289, 0.6605], ["O", "8f", 0.2452, 0.4687, 0.2148]], "relaxed_in": "r²SCAN", "starting_structure": "a calculated one from the Materials Project"}, "ground_state": {"method": "r²SCAN", "program": "our DFT code", "energy_above_hull_meV_per_atom": 0, "magnetic_order_without_4f_moments": "none"}, "notes_on_the_results": {"notes": ["Of the 14.3 that the ions add to the mean permittivity, 5.71 comes from the vibration at 171 cm⁻¹ (kinetic energy 84% O), 1.79 from that at 173 cm⁻¹ (47% Er, 33% O and 20% Ta) and 1.69 from that at 256 cm⁻¹ (92% O). The lowest vibration that adds 0.1 or more is at 133 cm⁻¹ (53% Er and 43% Ta), and adds 0.15. The polar vibrations' mean frequency, weighted by what each adds and taken over inverse squares, is 204 cm⁻¹.", "The lowest optical vibration's kinetic energy is 52% Ta and 39% Er, and the highest one's 98% O.", "The structure's symmetry forbids piezoelectricity."]}, "run_times": {"this_property": ["Our DFT code, r²SCAN DFPT Γ-point phonons, permittivity and Born charges with their ground state (12 atoms, 75 k-points, 144-point k-mesh for the field's response in a reduced basis, 672-point k-mesh for the sum of the electric susceptibility): 5.0 min on 16 vCPUs (Intel Xeon)."]}}